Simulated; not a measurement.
{"formula": "Cs2InPuBr6", "space_group": "P2_1/c", "property": "Bader charges", "method": {"name": "r²SCAN+U (U = 1 eV on Pu), with Bader's analysis of the density", "program": "our DFT code", "known_error": "In our tests on over 100 crystals, our DFT code's and VASP's mean charges of an element differed by 0.01 e in the median, and by about 0.3 e at most, in perchlorates, where our DFT code's match a calculation with all the electrons."}, "notes": ["A Bader charge is not an oxidation state: in a salt it's usually smaller, and in an alloy it also counts how the atoms share the space.", "Our own script averages the atoms' charges, and gives any maximum of the density on a bond between two like atoms of a non-metal or metalloid to those atoms.", "The values leave out spin–orbit coupling.", "The remaining notes are on the crystal's structure and ground state.", "r²SCAN+U can choose the wrong magnetic order, or give one to a crystal that really has none."], "caution": "The crystal's structure or ground state is in some doubt; see the notes after the results.", "structure": {"cell": {"a": 8.06, "b": 8.698, "c": 14.261, "beta": 123.56}, "sites": [["Cs", "4e", 0.2249, 0.073, 0.7515], ["In", "2a", 0, 0, 0], ["Pu", "2d", 0.5, 0, 0.5], ["Br", "4e", 0.1642, 0.1802, 0.4606], ["Br", "4e", 0.284, 0.7167, 0.4602], ["Br", "4e", 0.3429, 0.0166, 0.2638]], "relaxed_in": "r²SCAN+U (U = 1 eV on Pu)", "starting_structure": "a calculated one from the Alexandria database"}, "values": {"mean_charges_e": {"Cs": 0.87, "In": 0.76, "Pu": 1.93, "Br": -0.74}, "mean_basin_volumes_Å3": {"Cs": 41.5, "In": 31.2, "Pu": 21.5, "Br": 44.3}}, "ground_state": {"method": "r²SCAN+U", "program": "our DFT code", "energy_above_hull_meV_per_atom": 9, "magnetic_order": "antiferromagnetic", "kind_of_order_is_decided_in_this_method": false}, "notes_on_the_results": {"notes": ["The basins leave out 4% of the cell, where the density is under 0.001 electrons per bohr³.", "The remaining notes are on the crystal's structure and ground state.", "The ground state's moments on plutonium are the spins alone, without the orbital moments that spin–orbit coupling brings. The real moments on plutonium, and their order, may be quite different, or they may vanish.", "The magnetic order is undecided, since the lowest states are too close to rank with confidence. The spins lie 8.1 Å or more apart and hardly couple, so they would be paramagnetic at all but the lowest temperatures.", "The gap depends on the order: in r²SCAN+U and on the same k-points, another state, with a net moment of 5.0 μB per formula unit, has a gap that is 0.14 eV narrower."]}, "run_times": {"this_property": ["Our DFT code, r²SCAN+U single point with Bader charges (40 atoms, 32 k-points, spin-polarised): 2.5 min on 16 vCPUs (AMD EPYC)."]}}